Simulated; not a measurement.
{"formula": "MnCrTe3", "space_group": "R-3", "property": "magnetocrystalline anisotropy and orbital moments", "method": {"name": "r²SCAN with spin–orbit coupling, in the projected form, by second variation, summed by tetrahedra, without the spins' canting", "program": "dft", "known_error": "On 20 ferromagnetic metals in our tests, given their measured structures and orders, it had the measured easy direction for 16 and the anisotropy constant within a factor of two for 10, but another order can reverse its sign. r²SCAN has no unique form for spins that can tilt. On 60 random magnets with small cells, in the DFT code but with smearing, older PAW data and coarser k-meshes, the spin–orbit part in its multicollinear form, which we trust less, differed from the projected form's by a median of 21%, and had the other sign for 6."}, "notes": ["These values belong to the calculated collinear order, which may well not be the real one, and another order would have others.", "The anisotropy field is 2K/M, the magnetic hardness is √(K/μ₀M²), and the bound on the energy product is for a coercivity as large as that field.", "The anisotropy is for 0 K, and includes the dipolar energy. We haven't tested the orbital moments against measurements.", "The remaining notes are on the crystal's structure and ground state.", "r²SCAN+rVV10 can give a metal moments that are too large, or that the real one lacks, and can choose the wrong order."], "values": {"anisotropy_constant_MJ_per_m3": 1.94, "anisotropy_energy_meV_per_magnetic_atom": 0.78, "easy_axis": "c", "direction_is_clear_of_the_k_point_error": true, "anisotropy_field_T": 7.7, "magnetic_hardness_parameter": 2.46, "bound_on_the_energy_product_kJ_per_m3": 81, "spin_magnetisation_T": 0.64, "orbital_moments_μB": {"spins along c": {"Mn": 0.041, "Cr": 0.015, "Te": 0.038}, "spins along a": {"Mn": 0.045, "Cr": 0.016, "Te": 0.035}}}, "structure": {"cell": {"a": 6.963, "c": 18.394}, "sites": [["Mn", "6c", 0, 0, 0.1556], ["Cr", "6c", 0, 0, 0.3417], ["Te", "18f", 0.0039, 0.3181, 0.2512]], "relaxed_in": "r²SCAN+rVV10", "starting_structure": "a calculated one from the Alexandria database"}, "ground_state": {"method": "r²SCAN+rVV10", "program": "dft", "energy_above_hull_meV_per_atom": 31, "magnetic_order": "ferromagnetic"}, "notes_on_the_results": {"notes": ["Spin–orbit coupling is added to the collinear state by second variation. In r²SCAN the spin moments within atomic spheres are Mn 4.09, Cr 3.29, Te −0.18 μB. The magnetic atoms are taken to be those of Mn and Cr.", "The easy axis is c. Spins at right angles to it, along a, cost 0.78 meV per magnetic atom more, so K = 1.94 MJ/m³, to within about 0.06 from the k-points and how they are summed.", "In meV per magnetic atom, the energy along a less that along c is made of +0.73 from spin–orbit coupling in second variation with smearing, +0.05 from removing the smearing and +0.01 from the dipolar fields between the atoms (without a sample's shape). Half the change in each element's spin–orbit energy is Mn −0.01, Cr +0.00, Te +0.54. That splits what two elements cause together equally between them, and would add up to the first part if second order were exact.", "Orbital moments are means over a site's atoms, projected on orthogonalised (Löwdin) atomic orbitals, in second variation, and positive where parallel to the atom's spin.", "The dipolar part is summed over the spin density of the run without spin–orbit coupling. It leaves out each atom's field on itself, taking an atom to be all the points that lie nearest to it.", "In its projected form, r²SCAN sees the spin density only along the direction that is being tested, so a tilt of the spins away from that direction has no exchange field. Symmetry lets the spins cant when they lie along some of these directions. The projected form leaves out the energy of that canting, which can exceed the whole anisotropy, and reverse its sign.", "The finest k-mesh has 5,292 points. The directions' energies are summed on it by tetrahedra, which have no smearing but converge more slowly with the k-mesh. The density, the spin and orbital moments and the elements' shares have a Gaussian smearing of 0.1 eV. The PAW data and the cutoff, of 528 eV, are the defaults of the DFT code."]}, "run_times": {"this_property": ["r²SCAN single point (10 atoms, 196 k-points, spin-polarised): 29 s on 8 vCPUs (Intel Xeon).", "NumPy and SciPy, dipolar sum over the spin density: 7 s on 8 vCPUs (Intel Xeon).", "r²SCAN single point with force-theorem magnetic anisotropy, continued from the converged state, 2 runs (10 atoms, 196 k-points, spin-polarised): 3.7 min (1,568-point k-mesh for the non-self-consistent bands) and 8.3 min (5,292-point k-mesh for the non-self-consistent bands) on 8 vCPUs (Intel Xeon).", "Together these used 1.7 vCPU-hours."]}}